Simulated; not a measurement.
{"formula": "SrZnNpO5", "space_group": "C2/c", "property": "electric field gradients and quadrupole couplings", "method": {"name": "r²SCAN+U (U = 1 eV on Np)", "program": "dft", "known_error": "In our tests on 74 crystals, none a known magnet or with a U, 83 quadrupole couplings lay typically 10% from the measured ones, but small ones can be far off, and in four salts with nearly degenerate d orbitals Fe's Mössbauer splittings were mostly 1.6 to 3 times too large."}, "notes": ["The gradients are for atoms at rest. Vzz is the tensor's principal value of largest size. A coupling is the size of eQVzz/h, for the isotope's tabulated quadrupole moment Q (Stone, IAEA, INDC(NDS)-0833, 2021). A site's number counts its element's sites in the structure's order.", "Spin–orbit coupling is left out, which can move the gradients at and beside Np. In our tests it moved some heavy elements' by next to nothing, and Bi's in Bi₂Se₃ by over half.", "The gradients are those of the magnetic state, whose order, uneven filling of the orbitals or slight distortion can give a site a gradient or an asymmetry that the structure's symmetry forbids. Where it makes a site's atoms differ, the largest is given. An NQR line leaves out the hyperfine field of that order, which would split it.", "The remaining notes are on the crystal's structure and ground state.", "The ground state's moments on neptunium are the spins alone, without the orbital moments that spin–orbit coupling brings. The real moments on neptunium, and their order, may be quite different, or they may vanish.", "With spin–orbit coupling a gap in r²SCAN+U is usually too narrow, so it needn't be nearer the real one than the gap without.", "r²SCAN+U can choose the wrong magnetic order, or give one to a crystal that really has none."], "caution": "The crystal's structure or ground state is in some doubt; see the notes after the results.", "values": {"sites": {"Sr": {"Vzz_1e21_V_per_m2": 12.3, "asymmetry": 0.25, "isotope": "87Sr", "quadrupole_coupling_size_MHz": 91.0, "highest_NQR_line_MHz": 15.1}, "Zn": {"Vzz_1e21_V_per_m2": 3.78, "asymmetry": 0.35, "Vzz_axis": "at 83° to its shortest bond (to O)", "isotope": "67Zn", "quadrupole_coupling_size_MHz": 11.1, "highest_NQR_line_MHz": 3.26}, "Np": {"Vzz_1e21_V_per_m2": null}, "O1": {"Vzz_1e21_V_per_m2": 3.59, "asymmetry": 0.73, "isotope": "17O", "quadrupole_coupling_size_MHz": 2.22, "highest_NQR_line_MHz": 0.615}, "O2": {"Vzz_1e21_V_per_m2": 3.88, "asymmetry": 0.58, "isotope": "17O", "quadrupole_coupling_size_MHz": 2.4, "highest_NQR_line_MHz": 0.681}, "O3": {"Vzz_1e21_V_per_m2": 4.61, "asymmetry": 0.27, "isotope": "17O", "quadrupole_coupling_size_MHz": 2.85, "highest_NQR_line_MHz": 0.845}}}, "structure": {"cell": {"a": 7.095, "b": 9.568, "c": 7.953, "beta": 115.22}, "sites": [["Sr", "4e", 0, 0.3298, 0.25], ["Zn", "4e", 0, 0.6912, 0.25], ["Np", "4a", 0, 0, 0], ["O", "4e", 0, 0.0728, 0.25], ["O", "8f", 0.0982, 0.2014, 0.5969], ["O", "8f", 0.1998, 0.4486, 0.9094]], "relaxed_in": "r²SCAN+U (U = 1 eV on Np)", "starting_structure": "a calculated one from the Alexandria database"}, "ground_state": {"method": "r²SCAN+U", "program": "dft", "energy_above_hull_meV_per_atom": 56, "magnetic_order": "antiferromagnetic"}, "notes_on_the_results": {"notes": ["In 10²¹ V/m², Vzz comes out as −22.7 (asymmetry 0.69) at Np. That isn't given as a value, since the f shell may be partly filled, and this calculation can't be relied on for which of its orbitals are filled.", "The remaining notes are on the crystal's structure and ground state.", "The electrons with a U may settle in several states, and this is the lowest that a search found in this cell.", "The ground state's band edges weren't searched for again with spin–orbit coupling, so its gap with that may be too wide."]}, "run_times": {"this_property": ["r²SCAN+U single point with electric field gradients (32 atoms, 80 k-points, spin-polarised): 41 s on 16 vCPUs (Intel Xeon)."]}}